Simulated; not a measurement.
{"material": "amorphous Al₆₈La₃₂ oxide", "nominal_atomic_percent": {"Al": 27.2, "La": 12.8, "O": 60.0}, "how_its_cells_were_made": "The learned potential PET-MAD-S 1.6 cooled 6 melts of about 100 atoms (starting temperature 3400 to 3700 K) at 74 to 81 K/ps, with its pressure corrected to DFT's, to 45% of their starting temperature, and then to 300 K in a few ps. VASP, in r²SCAN+rVV10 without spin, then relaxed each glass's atoms and volume at 0 K. Springs kept the hot anions from pairing. So fast a quench leaves more disorder than a real glass has, and the composition may really crystallise or unmix.", "cell": "Number 1 of 6. One cell's values scatter about the glass's.", "atoms_in_the_cell": {"Al": 27, "La": 13, "O": 60}, "structure": {"method": "A learned potential's quench, last relaxed in r²SCAN+rVV10 by our DFT code.", "cubic_cell_side_angstrom": 11.042, "positions_angstrom": {"Al": [[7.94, 11.0, 6.88], [10.56, 10.43, 2.53], [9.47, 2.56, 6.33], [9.07, 4.69, 0.81], [5.42, 9.04, 0.25], [4.16, 10.54, 8.8], [9.91, 5.23, 6.89], [2.18, 5.44, 2.83], [5.2, 6.95, 4.75], [5.53, 3.44, 1.98], [1.29, 5.43, 0.33], [4.66, 9.92, 5.84], [7.45, 6.62, 10.62], [4.38, 6.44, 1.74], [0.84, 8.72, 0.23], [10.41, 6.49, 9.67], [2.78, 4.74, 8.88], [2.58, 5.34, 5.79], [2.96, 10.69, 0.64], [4.21, 2.36, 7.99], [1.19, 0.12, 9.37], [5.68, 0.55, 1.66], [10.36, 9.29, 5.36], [4.91, 5.07, 10.22], [0.2, 6.63, 4.69], [3.57, 1.24, 3.48], [0.89, 2.84, 7.58]], "La": [[0.35, 3.01, 3.73], [8.44, 1.78, 2.19], [6.94, 8.41, 7.96], [1.79, 8.2, 7.7], [2.62, 8.59, 3.54], [8.78, 9.66, 10.97], [6.28, 2.0, 4.98], [8.28, 5.28, 3.92], [7.3, 9.24, 3.96], [6.04, 5.13, 7.27], [0.12, 2.48, 0.02], [7.41, 1.76, 9.65], [1.76, 0.32, 5.95]], "O": [[1.02, 6.78, 3.15], [8.88, 2.59, 4.67], [2.91, 9.35, 5.81], [0.15, 2.07, 6.06], [2.57, 2.13, 7.46], [1.63, 6.88, 5.72], [5.3, 3.01, 6.78], [6.84, 3.63, 3.11], [6.39, 7.24, 6.2], [8.16, 1.68, 7.12], [6.53, 5.46, 9.65], [1.23, 4.26, 1.77], [0.33, 9.93, 4.04], [9.02, 0.8, 10.89], [9.85, 7.69, 4.82], [3.84, 6.39, 3.42], [9.59, 3.98, 2.31], [1.91, 1.29, 3.81], [2.15, 9.29, 1.24], [3.77, 6.13, 9.35], [5.07, 4.91, 0.98], [8.0, 6.02, 1.1], [4.26, 5.84, 5.91], [6.47, 10.37, 0.69], [10.25, 3.66, 7.61], [6.43, 10.57, 6.02], [7.88, 10.43, 8.55], [8.86, 7.3, 9.79], [10.76, 1.14, 2.09], [10.59, 9.13, 1.3], [1.91, 0.75, 10.88], [4.3, 3.71, 9.18], [2.73, 6.12, 1.19], [0.4, 9.65, 9.83], [4.12, 9.96, 10.49], [8.55, 3.29, 10.96], [4.44, 2.68, 3.11], [1.67, 4.25, 10.08], [10.53, 5.12, 5.2], [6.05, 2.1, 0.89], [10.47, 5.17, 10.9], [6.51, 8.09, 10.34], [4.8, 9.38, 7.66], [8.19, 4.96, 6.49], [6.49, 0.5, 3.19], [4.19, 0.49, 5.0], [8.87, 10.12, 5.7], [6.59, 6.77, 3.65], [8.8, 10.37, 2.58], [10.66, 6.42, 7.95], [1.99, 4.59, 7.33], [4.95, 8.74, 4.51], [2.47, 10.54, 8.35], [0.3, 9.51, 6.77], [3.95, 0.22, 1.99], [5.01, 1.01, 8.76], [4.85, 8.06, 1.51], [2.14, 4.49, 4.34], [0.86, 7.11, 10.5], [0.38, 1.6, 8.86]]}}, "density": {"method": "The volume that VASP's r²SCAN+rVV10 gave after the learned potential's quench.", "known_error": "It was 4% from the measured density (root mean square) in 45 oxide glasses and dense films.", "g_per_cm3": 4.31}, "thermal_conductivity": {"method": "Calculated by the harmonic theory of Allen and Feldman, in r²SCAN+rVV10 without spin, by our plane-wave PAW DFT code. That relaxed the cell's atoms again at its volume, to 0.003 eV/Å, and found its force constants by perturbation theory, at 500 eV and Γ. They were interpolated to 4×4×4 wavevectors, with the long-ranged forces of the Born charges. A mode's diffusivity sums its couplings to the others by the heat flux, and we gave that sum's delta function a Gaussian's standard deviation of 1.2 meV, which is four spacings of the lower half of the modes. The modes have Bose–Einstein statistics, and the structure is frozen at every temperature. Anharmonicity, the long free paths of sound waves, any electrons' heat and a film's interfaces are left out.", "known_error": "It usually reads low, and it failed its check on films. For about 55 bulk oxide glasses at room temperature, it gave a median 0.8 of the measured value, and 0.65 to 1.1 for eight in ten. About a quarter of those were measured as diffusivities, which we multiplied by our own heat capacities. For 19 oxide and nitride films the median was 0.8 too, but that range was 0.5 to 1.6, and it predicted the changes between one laboratory's films no better than assuming none. In–Zn and In–Ga–Zn oxides read 0.45 to 0.75, and no oxide of Hf or Zr could be checked. Other temperatures are nearly unchecked, and the cold values can be much lower still, as Si₃N₄'s was at 100 K.", "at_300_k_w_per_m_k": 0.844, "along_x_y_and_z_at_300_k_w_per_m_k": [0.844, 0.83, 0.857], "by_temperature_w_per_m_k": {"100 K": 0.392, "150 K": 0.563, "200 K": 0.688, "250 K": 0.778, "300 K": 0.844, "400 K": 0.928, "500 K": 0.977, "600 K": 1.01}}, "dielectric_response": {"method": "Perturbation theory in r²SCAN+rVV10 by our DFT code, on a shifted 2×2×2 mesh, with the ions' part from the harmonic modes at Γ. One soft mode can dominate that part in a cell.", "known_error": "These weren't themselves checked against measurements. In 356 oxide cells both constants were a median 2% above those of a method in VASP, whose static constant erred by about 25% against measured oxides. That one was 1.6 to 1.8 times too high for five of nine films with much La or Zr, and only 0.4 to 0.6 of the four highest measured constants, those of Nb₂O₅, SrTa₂O₆, LaLuO₃ and a bismuth borate.", "electronic_dielectric_constant": 3.26, "static_dielectric_constant": 13.2, "mean_born_charges_e": {"Al": 2.66, "La": 3.92, "O": -2.05}}, "run_times": ["r²SCAN+rVV10 relaxation, perturbation theory with a field and Allen–Feldman sums in our DFT code (100 atoms): 451 s on 16 vCPUs (AMD EPYC)."]}